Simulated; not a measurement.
{"material": "R-3m PdCoO₂(01-15) on P6₃/mmc Ti₂AlC(0001)", "family": "joints between two conductors", "design": {"substrate": "Ti2AlC", "film": "PdCoO2", "fit": 1}, "method": "One abrupt interface between two stoichiometric slabs in vacuum, at 0 K, with the film strained to the substrate. Indices are on the axes of each space group's standard setting. Each crystal was relaxed beforehand in r²SCAN+rVV10 in VASP. The learned potential PET-MAD ranked its faces and endings, and with D3 chose the arrangement, and but for magnetic metals and some other magnets set the film's thinning and inner displacements and each slab's far face, which DFT holds as they are. r²SCAN+rVV10 in our DFT code (PAW, 480 eV, dipole correction) relaxed up to 6 Å on each side of the interface, and the same atoms of each slab alone, for up to three pairs of endings. The values are those of the pair with the highest work of separation less the cost of its two cuts, which is the potential's less what the bare slabs gain in DFT.", "check_against_measurements": {"summary": "The works were compared with published values for 30 pairs. The 6 pairs of solid elements, whose values rest on estimated surface energies, were 0.27 J/m² off (root mean square), but the 24 of a metal on a carbide, nitride or boride, mostly measured as liquid drops and then raised by 28% (the median by which the solid metals' calculated surface energies exceed their liquids' measured surface tensions), were 1.3 J/m² too high on average, and their differences hardly beat predicting none (1.15 against 1.26 J/m²). The work functions of 41 faces, nearly all of elements, were 0.31 eV off, and 0.11 eV too low on average. Works between other compounds, and the distance, are unchecked. About a fifth of the library was added after this comparison: most of its magnets, ordered alloys and semimetals, every crystal of over 24 atoms, and those with Pr, Nd or a noble gas.", "properties": {"work of separation": {"bar": "missed, with an error in a change of 1.18 J/m², against a bar of 0.45 and 1.44 for predicting no change", "least_change_taken_as_resolved": "1.45 J/m²"}, "contact potential": {"bar": "missed, with an error in a change of 0.41 eV, against a bar of 0.30 and 0.82 for predicting no change", "least_change_taken_as_resolved": "0.45 eV"}}}, "warnings": ["Nothing tests how far the two crystals would react in time, or whether this interface could be grown. Other faces, endings or oxygen contents can give very different values."], "substrate": {"formula": "Ti2AlC", "space_group": "P6_3/mmc", "lattice_lengths_A": [3.052, 3.052, 13.682], "face": "(0001)", "cells_in_the_ending": 1, "outer_planes_before_relaxing": "Ti, C at 1.1 Å, Ti at 2.3 Å", "on_the_relaxed_bare_face": "each element's outermost atom lies at a depth of 0.0 Å for Ti, 1.1 Å for C and 4.6 Å for Al", "bare_work_function_eV": 4.82}, "film": {"formula": "PdCoO2", "space_group": "R-3m", "lattice_lengths_A": [2.817, 2.817, 17.74], "face": "(01-15)", "cells_in_the_ending": 1, "outer_planes_before_relaxing": "CoO₂, Pd at 1.1 Å, CoO₂ at 2.1 Å", "on_the_relaxed_bare_face": "each element's outermost atom lies at a depth of 0.0 Å for O, 0.2 Å for Co and 1.2 Å for Pd", "note": "The lattice lengths are the unstrained crystal's, and the bare levels the strained film's.", "bare_work_function_eV": 5.69}, "fit": "3 cells of PdCoO₂(01-15) on 7 of Ti₂AlC(0001), with [3-411] along [5-4-10], in 56.5 Å² and 128 atoms; the film is strained by −2.6% and −4.5% in the plane and +3.4% along its normal", "values": {"work_of_separation_J_per_m2": 5.14, "shortest_distance_across_A": 1.91, "contact_potential_eV": 0.87}, "standard_errors": {}, "definitions": {"work_of_separation_J_per_m2": "The energy to part the interface into two relaxed slabs, with the film still strained.", "shortest_distance_across_A": "The shortest distance between an atom of the substrate and one of the film.", "contact_potential_eV": "The film's work function less the substrate's, on the bare faces that join."}, "search": ["the learned potential PET-MAD, with D3's dispersion, relaxed 64 placings of 4 pairs of endings, and has a work of separation of 5.36 J/m² for this one", "Ti₂AlC ends, before relaxing and in one cell of its face, in Ti, C at 1.1 Å, Ti at 2.3 Å", "PdCoO₂ ends, before relaxing and in one cell of its face, in CoO₂, Pd at 1.1 Å, CoO₂ at 2.1 Å"], "other_endings": ["in the same DFT with PdCoO₂ ending in Pd, CoO₂ at 1.0 Å, Pd at 2.0 Å, CoO₂ at 3.0 Å, which ranks 0.50 J/m² behind: contact potential −0.64 eV and work of separation 4.62 J/m², with a bare work function of 4.18 eV for PdCoO₂ and O–Ti nearest across (its joined cell's furthest atom, of O, moved 1.20 Å; less sure, for a rearranged joined cell)", "in the same DFT with Ti₂AlC ending in Al, Ti at 2.3 Å and PdCoO₂ ending in Pd, CoO₂ at 1.0 Å, Pd at 2.0 Å, CoO₂ at 3.0 Å, which ranks 1.48 J/m² behind: contact potential −0.10 eV and work of separation 3.67 J/m², with a bare work function of 4.28 eV for Ti₂AlC, a bare work function of 4.18 eV for PdCoO₂ and O–Al nearest across (its joined cell's furthest atom, of Al, moved 0.95 Å)"], "bonding": "shortest distance across 1.91 Å (O–Ti, the film's atom first); contacts within 1.17 times their covalent radii and 0.7 Å of both atoms' shortest: O–Ti 15.9 per nm² at 1.91–2.58 Å, Co–Ti 8.9 per nm² at 2.29–2.52 Å, Pd–Ti 1.8 per nm² at 2.82 Å", "structure": {"cell_A": [[-1.526, 7.929, 0.0], [-6.104, -5.286, 0.0], [0.0, 0.0, 38.4]], "symbols": "Al Ti C Ti Al Ti C Ti Al Ti C Ti Al Ti C Ti Al Ti C Ti Al Ti C Ti Al Ti C Ti Al Ti C Ti Al Ti C Ti Al Ti C Ti Al Ti C Ti Al Ti C Ti Al Ti C Ti Al Ti C Ti Pd O Co O Pd O Co O Pd O Co O Pd O Co O Pd O Co O Pd O Co O Pd O Co O Pd O Co O Pd O Co O Pd O Co O Pd O Co O Pd O Co O Pd O Co O Pd O Co O Pd O Co O Pd O Co O Pd O Co O Pd O Co O", "substrate_atoms": 56, "positions_from_the_learned_potential_A": [[-4.57, -0.88, 6.99], [-3.05, -1.76, 9.22], [-4.58, -2.64, 10.39], [-4.58, -0.88, 11.53], [-3.05, -1.76, 13.78], [-4.57, -0.92, 16.0], [-4.61, -2.65, 17.27], [-3.07, -1.73, 18.36], [-6.1, 1.76, 6.99], [-4.58, 0.88, 9.22], [-6.1, -0.0, 10.39], [-6.1, 1.76, 11.53], [-4.58, 0.88, 13.78], [-6.08, 1.78, 15.99], [-6.09, -0.03, 17.1], [-4.52, 0.89, 18.18], [-3.05, 1.76, 6.99], [-1.52, 0.88, 9.22], [-3.05, -0.0, 10.39], [-3.05, 1.76, 11.53], [-1.53, 0.88, 13.78], [-3.02, 1.79, 16.03], [-3.01, -0.03, 17.09], [-1.49, 0.86, 18.29], [-4.57, 4.4, 6.99], [-3.05, 3.52, 9.22], [-4.58, 2.64, 10.39], [-4.58, 4.4, 11.53], [-3.05, 3.52, 13.78], [-4.6, 4.42, 16.08], [-4.59, 2.68, 17.17], [-3.14, 3.44, 18.48], [-6.1, -3.53, 6.99], [-6.1, 3.52, 9.22], [-7.63, 2.64, 10.39], [-6.1, -3.52, 11.53], [-6.1, 3.52, 13.78], [-6.11, -3.49, 16.08], [-7.6, 2.65, 17.12], [-6.15, 3.45, 18.44], [-1.52, 4.4, 6.99], [-6.1, -1.76, 9.22], [-1.52, 2.64, 10.39], [-1.52, 4.4, 11.53], [-6.1, -1.76, 13.78], [-1.56, 4.37, 16.06], [-1.54, 2.67, 17.31], [-6.05, -1.68, 18.39], [-1.52, -0.88, 6.99], [-1.52, 6.17, 9.22], [-3.05, 5.29, 10.39], [-1.52, -0.88, 11.53], [-1.53, 6.17, 13.78], [-1.52, -0.91, 16.0], [-3.08, 5.25, 17.24], [-1.5, 6.16, 18.19], [-4.37, 4.67, 31.41], [-4.0, 1.64, 30.77], [-2.11, 7.12, 30.52], [-2.28, -1.61, 30.4], [-3.52, 3.03, 29.44], [-2.16, 6.96, 28.66], [-2.32, -1.73, 28.48], [-2.99, 4.56, 28.28], [-5.21, 2.26, 27.41], [-2.34, -1.79, 26.58], [-3.01, 4.5, 26.39], [-4.7, 3.74, 26.21], [-1.83, -0.32, 25.35], [-3.04, 4.43, 24.5], [-4.72, 3.68, 24.31], [-3.87, 2.04, 24.11], [-2.53, 5.91, 23.3], [-4.74, 3.61, 22.4], [-3.9, 1.96, 22.25], [-5.56, 1.22, 22.1], [-4.22, 5.04, 21.12], [-3.89, 1.98, 19.89], [-2.02, 7.4, 20.19], [-2.15, -1.34, 20.02], [-5.39, -2.38, 31.41], [-6.55, 2.52, 30.77], [-3.13, 0.07, 30.52], [-4.82, -0.73, 30.4], [-6.06, 3.91, 29.44], [-3.17, -0.09, 28.66], [-4.86, -0.85, 28.48], [-4.01, -2.49, 28.28], [-0.12, 0.5, 27.41], [-4.88, -0.91, 26.58], [-4.03, -2.55, 26.39], [-5.72, -3.31, 26.21], [-4.37, 0.56, 25.35], [-4.05, -2.62, 24.5], [-5.74, -3.37, 24.31], [-6.41, 2.92, 24.12], [-3.55, -1.15, 23.28], [-5.76, -3.42, 22.39], [-6.43, 2.86, 22.25], [-2.01, 7.4, 22.14], [-5.25, -2.01, 21.08], [-6.42, 2.92, 20.32], [-3.08, 0.28, 20.11], [-4.8, -0.54, 19.7], [-1.83, 3.79, 31.41], [-1.46, 0.76, 30.77], [-5.67, 0.95, 30.52], [-1.26, 5.44, 30.4], [-0.98, 2.15, 29.44], [-5.72, 0.79, 28.66], [-1.3, 5.32, 28.48], [-6.55, -1.61, 28.28], [-2.67, 1.38, 27.41], [-1.32, 5.26, 26.58], [-6.57, -1.67, 26.39], [-2.15, 2.86, 26.21], [-6.92, 1.44, 25.35], [-6.6, -1.74, 24.5], [-2.18, 2.79, 24.3], [-1.32, 1.16, 24.11], [-6.08, -0.26, 23.29], [-2.21, 2.73, 22.39], [-1.36, 1.09, 22.24], [-3.05, 0.34, 22.09], [-1.69, 4.17, 21.15], [-1.41, 1.09, 20.26], [-5.65, 1.23, 20.12], [-1.2, 5.71, 20.02]], "relaxed_positions_A": [[-4.57, -0.88, 6.99], [-3.05, -1.76, 9.22], [-4.58, -2.64, 10.39], [-4.58, -0.88, 11.53], [-3.05, -1.76, 13.78], [-4.55, -0.92, 16.02], [-4.58, -2.65, 17.31], [-3.02, -1.7, 18.37], [-6.1, 1.76, 6.99], [-4.58, 0.88, 9.22], [-6.1, -0.0, 10.39], [-6.1, 1.76, 11.53], [-4.58, 0.88, 13.78], [-6.06, 1.77, 16.0], [-6.07, -0.03, 17.12], [-4.5, 0.88, 18.22], [-3.05, 1.76, 6.99], [-1.52, 0.88, 9.22], [-3.05, -0.0, 10.39], [-3.05, 1.76, 11.53], [-1.53, 0.88, 13.78], [-3.01, 1.8, 16.04], [-2.99, -0.02, 17.08], [-1.48, 0.84, 18.31], [-4.57, 4.4, 6.99], [-3.05, 3.52, 9.22], [-4.58, 2.64, 10.39], [-4.58, 4.4, 11.53], [-3.05, 3.52, 13.78], [-4.59, 4.42, 16.11], [-4.58, 2.68, 17.2], [-3.11, 3.44, 18.51], [-6.1, -3.53, 6.99], [-6.1, 3.52, 9.22], [-7.63, 2.64, 10.39], [-6.1, -3.52, 11.53], [-6.1, 3.52, 13.78], [-6.09, -3.48, 16.1], [-7.58, 2.66, 17.11], [-6.14, 3.43, 18.47], [-1.52, 4.4, 6.99], [-6.1, -1.76, 9.22], [-1.52, 2.64, 10.39], [-1.52, 4.4, 11.53], [-6.1, -1.76, 13.78], [-1.54, 4.36, 16.08], [-1.52, 2.67, 17.33], [-6.03, -1.67, 18.43], [-1.52, -0.88, 6.99], [-1.52, 6.17, 9.22], [-3.05, 5.29, 10.39], [-1.52, -0.88, 11.53], [-1.53, 6.17, 13.78], [-1.5, -0.9, 16.0], [-3.06, 5.26, 17.27], [-1.47, 6.17, 18.21], [-4.42, 4.64, 31.42], [-4.05, 1.62, 30.79], [-2.15, 7.09, 30.54], [-2.33, -1.63, 30.41], [-3.57, 3.01, 29.46], [-2.2, 6.94, 28.67], [-2.37, -1.75, 28.5], [-3.04, 4.54, 28.29], [-5.26, 2.24, 27.43], [-2.39, -1.81, 26.59], [-3.06, 4.48, 26.4], [-4.74, 3.72, 26.22], [-1.88, -0.34, 25.36], [-3.08, 4.41, 24.51], [-4.76, 3.66, 24.33], [-3.91, 2.02, 24.13], [-2.57, 5.91, 23.33], [-4.78, 3.6, 22.42], [-3.93, 1.96, 22.27], [-5.6, 1.22, 22.12], [-4.27, 5.06, 21.2], [-3.91, 2.0, 19.92], [-2.08, 7.38, 20.19], [-2.23, -1.35, 20.08], [-5.44, -2.4, 31.42], [-6.59, 2.5, 30.79], [-3.17, 0.05, 30.54], [-4.87, -0.75, 30.41], [-6.11, 3.89, 29.46], [-3.22, -0.11, 28.67], [-4.91, -0.87, 28.5], [-4.05, -2.51, 28.29], [-0.17, 0.47, 27.43], [-4.93, -0.93, 26.59], [-4.07, -2.57, 26.4], [-5.76, -3.33, 26.22], [-4.42, 0.54, 25.36], [-4.09, -2.63, 24.51], [-5.78, -3.38, 24.33], [-6.45, 2.9, 24.15], [-3.58, -1.14, 23.31], [-5.8, -3.43, 22.42], [-6.47, 2.86, 22.28], [-2.05, 7.4, 22.16], [-5.3, -1.98, 21.13], [-6.47, 2.9, 20.35], [-3.12, 0.27, 20.14], [-4.85, -0.52, 19.76], [-1.88, 3.76, 31.42], [-1.51, 0.74, 30.79], [-5.71, 0.93, 30.54], [-1.31, 5.42, 30.41], [-1.02, 2.13, 29.46], [-5.76, 0.77, 28.67], [-1.35, 5.3, 28.5], [-6.6, -1.63, 28.29], [-2.71, 1.35, 27.43], [-1.37, 5.24, 26.59], [-6.62, -1.69, 26.4], [-2.2, 2.83, 26.22], [-6.96, 1.42, 25.36], [-6.64, -1.75, 24.51], [-2.22, 2.78, 24.32], [-1.36, 1.14, 24.14], [-6.12, -0.26, 23.32], [-2.25, 2.73, 22.41], [-1.39, 1.09, 22.26], [-3.08, 0.35, 22.12], [-1.74, 4.19, 21.18], [-1.44, 1.08, 20.28], [-5.68, 1.24, 20.15], [-1.23, 5.73, 20.05]], "largest_force_eV_per_A": 0.05}, "run_times": ["structure search with the learned potential PET-MAD and D3 (128 atoms): 321 s on 16 vCPUs (AMD EPYC).", "r²SCAN+rVV10 relaxation of a slab in our DFT code, 7 runs (56 to 128 atoms): 46 to 617 s each on 16 vCPUs (AMD EPYC, Intel Xeon).", "r²SCAN+rVV10 single point of a slab in our DFT code, 7 runs (56 to 128 atoms): 71 to 540 s each on 16 vCPUs (AMD EPYC)."]}